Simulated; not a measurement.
{"formula": "HfTiTa2B4", "space_group": "Pmm2", "property": "Bader charges", "method": {"name": "r²SCAN, with Bader's analysis of the density", "program": "our DFT code", "known_error": "In our tests on over 100 crystals, our DFT code's and VASP's mean charges of an element differed by 0.01 e in the median, and by about 0.3 e at most, in perchlorates, where our DFT code's match a calculation with all the electrons."}, "notes": ["Sites are numbered by element in the order of the structure's list, and are given only where an element's atoms differ by 0.05 e or more.", "A Bader charge is not an oxidation state: in a salt it's usually smaller, and in an alloy it also counts how the atoms share the space.", "Our own script averages the atoms' charges, and gives any maximum of the density on a bond between two like atoms of a non-metal or metalloid to those atoms.", "Electrons between the atoms, as in an electride, count as an atom's unless the density has a maximum there.", "The values leave out spin–orbit coupling."], "structure": {"cell": {"a": 3.127, "b": 3.328, "c": 8.808}, "sites": [["Hf", "1a", 0, 0, 0], ["Ti", "1d", 0.5, 0.5, 0.2121], ["Ta", "1b", 0, 0.5, 0.4922], ["Ta", "1c", 0.5, 0, 0.7025], ["B", "1a", 0, 0, 0.2932], ["B", "1b", 0, 0.5, 0.7867], ["B", "1c", 0.5, 0, 0.4083], ["B", "1d", 0.5, 0.5, 0.8998]], "relaxed_in": "r²SCAN", "starting_structure": "a calculated one, made by putting other elements into a structure from the Materials Project or the Crystallography Open Database and relaxing it with the learned potential PET-OMat"}, "values": {"mean_charges_e": {"Hf": 1.3, "Ti": 1.25, "Ta": 1.16, "B": -1.22}, "charges_of_unlike_sites_e": {"B1": -1.25, "B2": -1.16, "B3": -1.19, "B4": -1.28}, "mean_basin_volumes_Å3": {"Hf": 13.5, "Ti": 10.1, "Ta": 13.2, "B": 10.5}}, "ground_state": {"method": "r²SCAN", "program": "our DFT code", "energy_above_hull_meV_per_atom": 27, "magnetic_order": "none"}, "run_times": {"this_property": ["Our DFT code, r²SCAN single point with Bader charges (8 atoms, 968 k-points): 50 s on 4 vCPUs (AMD EPYC)."]}}